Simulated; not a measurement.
{"material": "amorphous SiO₂/largely crystalline HfO₂ with an oxide layer of 75% Li and 25% Pb", "family": "dipole layers between amorphous silica and largely crystalline hafnia", "design": {"dopant": "Li", "codopant": "Pb", "share": 25}, "added_cations_1e14_per_cm2": {"Li": 5.44, "Pb": 1.81}, "method": "Learned potentials made this structure. NEP89 quenched the two films, and PET-MAD relaxed them, and then, with every mass set to 25 u, melted the middle of the stack at 5000 K, held it at 3200 K for 4.5 ps, cooled it to 1400 K in 9 ps and then to 100 K, and relaxed it. r²SCAN at 500 eV (PAW, Γ point, dipole correction) then relaxed it for up to 12 steps, towards 0.12 eV/Å. Atoms tagged 0 stayed where the potentials put them, and those tagged 2 moved as one body. The undoped stacks' and crystalline oxides' values were calculated beforehand in the DFT code, with the same PAW files. A threshold shift is the vacuum step of a blank, which is the same stack with a layer of HfO₂, less this stack's.", "check_against_measurements": "This method missed its check: for six elements, differences between mean shifts were 0.32 V off, where 0.25 was allowed and predicting no change gives 0.44. That supports a large change's direction, and not its size. The other quantities are unchecked. No measured shift was compared for Li. No measured shift was compared for Pb.", "limits": "There is no silicon channel, gate metal or fixed charge, and the layer was put at the interface by hand. The potentials have no explicit long-range electrostatics. PET-MAD's energies favour large dipoles more than r²SCAN's do, so it probably exaggerates differences between layers. The slab's free faces can set its gap. The melt's height is fixed by an assumed volume for each oxide, which the added thickness mostly repeats.", "note": "This is one small glass. Its step scatters from glass to glass by 0.6 to 1.2 V, depending on the layer, so only the mean of many is a prediction. A state's shares are as the DFT code divides it among the atoms, and another division would give other shares.", "zero_of_the_shifts": "The blank only adds HfO₂ to HfO₂, which should shift nothing, yet its vacuum step lies 0.26 ± 0.05 V from that of the stack with no layer, for an unknown cause. So the zero of these shifts is unsure by about that much, and those from the blank were mostly more negative than the measured ones.", "threshold_shift_of_all_cells_V": {"mean": -0.996, "standard_error": 0.079, "cells": 126, "mean_from_the_stack_with_no_layer": -0.726}, "r2SCAN": {"vacuum_step_hafnia_less_silica_eV": -0.801, "slab_gap_eV": 4.374, "highest_filled_state_shares": {"Si": 0.0, "O": 0.94, "Hf": 0.04, "Li": 0.0, "Pb": 0.01}, "lowest_empty_state_shares": {"Si": 0.0, "O": 0.4, "Hf": 0.6, "Li": 0.0, "Pb": 0.0}, "threshold_shift_V": -1.116, "largest_force_left_eV_per_angstrom": 0.104, "dopants": {"Li": {"effective_coordination_number": 2.73, "oxygen_bond_angstrom": 1.951, "share_of_its_oxygens_on_Si": 0.38, "share_of_its_oxygens_on_Hf": 0.75}, "Pb": {"effective_coordination_number": 3.42, "oxygen_bond_angstrom": 2.324, "share_of_its_oxygens_on_Si": 0.43, "share_of_its_oxygens_on_Hf": 0.71}}, "Si_O_Si_bridges": 43, "oxygens_on_one_Si": 11, "O_O_bonds": 0}, "structure_from_the_learned_potentials": {"cell_angstrom": [10.5, 10.5, 28.0], "elements": "Si Si O O Si O Si O O O O O Si O O O Si O O O O Si O O Si O O O O O Si O O O O O O Si O O Si O O O Si O O O O O O Si O Si O O O Si O Si Si O Si Si Si Si Si O Si O Si O O O O Hf O Hf O O Hf O O Hf Hf Hf O Hf Hf O Hf O O O O O O O O Hf Hf O O O Hf Hf O Hf O O O O O Hf O O Hf Hf O O O Hf O O O O O Hf O O O Hf Hf O O O O Hf Hf Hf O O O O O O Li Li Li Li O Pb O Pb Li Li O", "tags": "1110110010101001010011110011100110001110111001110010000001111010000001102221222211111211211112222121222122122211211222111121112111222122112121211111111111111", "positions_angstrom": [[9.292, 6.511, 11.492], [0.836, 4.256, 11.432], [9.628, 7.366, 10.092], [8.092, 8.083, 7.73], [0.182, 2.748, 9.023], [9.032, 7.455, 12.755], [3.524, 4.917, 7.756], [3.116, 3.634, 6.812], [2.086, 8.688, 9.951], [4.098, 6.416, 5.264], [3.971, 2.945, 11.182], [0.769, 2.7, 5.835], [0.942, 9.119, 16.003], [2.774, 8.664, 6.234], [2.64, 6.227, 7.397], [7.636, 1.573, 9.683], [5.498, 5.743, 5.896], [0.35, 4.114, 9.874], [1.29, 6.825, 5.308], [4.812, 10.078, 5.828], [4.724, 8.934, 10.317], [3.977, 4.544, 10.938], [10.486, 5.545, 12.015], [3.357, 0.527, 10.652], [6.309, 0.128, 6.022], [5.06, 5.32, 7.403], [6.081, 7.941, 12.373], [4.527, 5.161, 12.407], [3.344, 4.879, 9.359], [6.863, 2.955, 7.466], [2.055, 2.389, 6.791], [5.108, 1.888, 9.125], [6.919, 8.109, 15.104], [10.346, 6.828, 7.649], [1.585, 2.335, 8.349], [8.13, 5.674, 8.743], [0.495, 0.125, 12.013], [7.367, 0.744, 11.065], [5.845, 1.083, 11.535], [6.619, 6.899, 5.84], [10.187, 1.442, 11.621], [10.258, 1.536, 9.984], [6.578, 7.292, 9.861], [3.594, 10.123, 8.263], [2.75, 7.057, 6.003], [7.919, 5.63, 11.329], [5.673, 4.78, 10.195], [7.324, 9.642, 10.775], [6.418, 1.572, 5.263], [9.166, 7.465, 5.408], [8.598, 1.208, 12.01], [3.431, 10.082, 6.657], [10.021, 4.987, 5.898], [7.791, 7.989, 6.123], [2.642, 0.963, 6.293], [6.151, 4.342, 5.289], [6.517, 0.387, 7.607], [5.048, 4.45, 13.772], [2.492, 1.78, 13.87], [3.365, 9.618, 9.783], [4.584, 1.611, 10.632], [9.66, 3.036, 7.818], [6.94, 5.716, 9.97], [9.029, 7.041, 8.57], [10.364, 6.546, 6.038], [6.956, 3.012, 5.832], [6.589, 1.735, 8.493], [8.534, 3.008, 5.436], [9.867, 3.431, 6.243], [2.334, 4.746, 11.534], [6.157, 8.482, 10.87], [7.341, 9.453, 5.57], [6.041, 7.449, 22.731], [8.433, 9.198, 20.724], [3.233, 0.448, 22.678], [4.132, 2.064, 14.791], [5.712, 2.199, 20.92], [9.85, 0.445, 21.209], [6.04, 0.449, 22.731], [3.184, 9.2, 20.721], [1.077, 5.506, 18.477], [0.204, 7.826, 15.413], [0.112, 5.131, 16.832], [1.114, 2.232, 18.767], [7.216, 6.91, 13.638], [7.184, 9.198, 22.308], [2.281, 8.997, 17.006], [9.027, 0.878, 17.108], [4.599, 7.449, 21.204], [3.925, 2.225, 16.859], [6.441, 9.255, 18.792], [0.288, 2.882, 12.167], [1.13, 10.31, 14.994], [5.712, 5.698, 20.919], [3.183, 2.2, 20.722], [0.791, 0.446, 22.734], [3.183, 5.702, 20.722], [5.272, 9.153, 17.174], [8.481, 3.95, 22.683], [8.818, 4.517, 16.413], [1.936, 5.696, 22.309], [6.04, 3.95, 22.733], [0.461, 9.197, 20.921], [5.41, 5.766, 17.017], [7.186, 5.698, 22.309], [1.936, 2.196, 22.309], [3.992, 4.27, 15.092], [7.185, 2.198, 22.31], [0.791, 3.947, 22.737], [3.231, 3.949, 22.677], [7.568, 0.425, 18.384], [5.344, 7.499, 19.23], [8.433, 2.2, 20.725], [6.344, 5.799, 18.753], [5.478, 2.896, 13.61], [3.233, 7.449, 22.68], [9.848, 7.446, 21.209], [4.6, 3.95, 21.205], [0.399, 1.864, 16.991], [2.295, 0.488, 18.617], [10.393, 3.874, 19.172], [3.936, 4.317, 17.307], [0.461, 5.697, 20.922], [4.981, 0.325, 19.074], [2.766, 5.992, 17.397], [2.334, 3.78, 18.452], [0.46, 2.197, 20.924], [3.908, 0.191, 17.377], [8.634, 6.171, 15.186], [4.51, 0.204, 15.339], [0.792, 7.446, 22.734], [1.937, 9.195, 22.308], [9.848, 3.946, 21.21], [7.917, 4.889, 18.029], [8.482, 7.449, 22.684], [8.482, 0.447, 22.682], [7.724, 7.832, 17.95], [8.642, 8.108, 16.216], [4.6, 0.45, 21.206], [1.043, 9.378, 18.84], [5.711, 9.2, 20.918], [10.246, 0.47, 19.157], [8.433, 5.701, 20.724], [5.1, 4.167, 19.007], [8.419, 2.58, 16.255], [6.275, 5.332, 14.282], [1.051, 1.651, 15.177], [6.908, 1.935, 19.328], [10.277, 6.601, 14.118], [1.959, 6.934, 9.208], [0.477, 7.428, 19.045], [4.177, 7.376, 16.042], [8.316, 10.062, 15.811], [2.39, 10.177, 13.128], [6.295, 9.854, 15.477], [0.47, 9.291, 10.639], [10.309, 9.464, 17.197]]}, "structure_after_r2SCAN": {"cell_angstrom": [10.5, 10.5, 28.0], "elements": "Si Si O O Si O Si O O O O O Si O O O Si O O O O Si O O Si O O O O O Si O O O O O O Si O O Si O O O Si O O O O O O Si O Si O O O Si O Si Si O Si Si Si Si Si O Si O Si O O O O Hf O Hf O O Hf O O Hf Hf Hf O Hf Hf O Hf O O O O O O O O Hf Hf O O O Hf Hf O Hf O O O O O Hf O O Hf Hf O O O Hf O O O O O Hf O O O Hf Hf O O O O Hf Hf Hf O O O O O O Li Li Li Li O Pb O Pb Li Li O", "tags": "1110110010101001010011110011100110001110111001110010000001111010000001102221222211111211211112222121222122122211211222111121112111222122112121211111111111111", "positions_angstrom": [[9.342, 6.593, 11.489], [0.88, 4.353, 11.41], [9.629, 7.416, 10.066], [8.092, 8.083, 7.73], [0.195, 2.79, 9.028], [9.16, 7.615, 12.718], [3.524, 4.917, 7.756], [3.116, 3.634, 6.812], [2.154, 8.753, 10.038], [4.098, 6.416, 5.264], [4.084, 3.029, 11.266], [0.769, 2.7, 5.835], [1.062, 9.737, 16.103], [2.774, 8.664, 6.234], [2.64, 6.227, 7.397], [7.657, 1.639, 9.672], [5.498, 5.743, 5.896], [0.4, 4.17, 9.849], [1.29, 6.825, 5.308], [4.812, 10.078, 5.828], [4.809, 9.039, 10.293], [4.044, 4.624, 10.95], [10.573, 5.667, 11.959], [3.4, 0.615, 10.661], [6.309, 0.128, 6.022], [5.06, 5.32, 7.403], [6.176, 8.187, 12.416], [4.555, 5.427, 12.352], [3.393, 4.883, 9.359], [6.863, 2.955, 7.466], [2.055, 2.389, 6.791], [5.124, 1.921, 9.144], [7.098, 8.721, 15.131], [10.346, 6.828, 7.649], [1.585, 2.335, 8.349], [8.13, 5.674, 8.743], [0.574, 0.304, 12.12], [7.415, 0.825, 11.063], [5.9, 1.155, 11.57], [6.619, 6.899, 5.84], [10.21, 1.564, 11.668], [10.284, 1.607, 10.03], [6.623, 7.336, 9.93], [3.594, 10.123, 8.263], [2.75, 7.057, 6.003], [8.001, 5.685, 11.34], [5.722, 4.822, 10.214], [7.403, 9.736, 10.72], [6.418, 1.572, 5.263], [9.166, 7.465, 5.408], [8.623, 1.3, 12.031], [3.431, 10.082, 6.657], [10.021, 4.987, 5.898], [7.791, 7.989, 6.123], [2.642, 0.963, 6.293], [6.151, 4.342, 5.289], [6.517, 0.387, 7.607], [5.165, 4.903, 13.757], [2.597, 2.36, 13.98], [3.417, 9.693, 9.814], [4.637, 1.687, 10.667], [9.66, 3.036, 7.818], [6.992, 5.756, 10.014], [9.029, 7.041, 8.57], [10.364, 6.546, 6.038], [6.956, 3.012, 5.832], [6.589, 1.735, 8.493], [8.534, 3.008, 5.436], [9.867, 3.431, 6.243], [2.392, 4.784, 11.524], [6.23, 8.589, 10.869], [7.341, 9.453, 5.57], [6.3, 8.111, 22.836], [8.692, 9.86, 20.829], [3.492, 1.11, 22.783], [4.256, 2.616, 14.889], [5.971, 2.861, 21.025], [10.109, 1.107, 21.314], [6.299, 1.111, 22.836], [3.443, 9.862, 20.826], [1.35, 6.152, 18.569], [0.301, 8.464, 15.482], [0.391, 5.806, 16.914], [1.327, 2.88, 18.858], [7.389, 7.389, 13.759], [7.444, 9.86, 22.413], [2.418, 9.626, 17.071], [9.206, 1.506, 17.23], [4.858, 8.111, 21.309], [4.176, 2.822, 16.966], [6.653, 9.914, 18.906], [0.285, 3.02, 12.181], [1.179, 10.938, 15.093], [5.971, 6.36, 21.024], [3.442, 2.862, 20.827], [1.05, 1.107, 22.839], [3.442, 6.364, 20.827], [5.496, 9.802, 17.274], [8.74, 4.612, 22.788], [9.092, 5.127, 16.601], [2.196, 6.358, 22.414], [6.3, 4.612, 22.838], [0.72, 9.859, 21.026], [5.666, 6.385, 17.08], [7.445, 6.36, 22.414], [2.195, 2.858, 22.414], [4.17, 4.817, 15.136], [7.444, 2.86, 22.414], [1.05, 4.609, 22.842], [3.491, 4.61, 22.782], [7.786, 1.084, 18.54], [5.547, 8.156, 19.326], [8.692, 2.862, 20.83], [6.563, 6.465, 18.838], [5.62, 3.345, 13.672], [3.492, 8.111, 22.785], [10.108, 8.108, 21.314], [4.859, 4.612, 21.31], [0.585, 2.524, 17.091], [2.509, 1.12, 18.723], [10.64, 4.536, 19.259], [4.189, 4.923, 17.383], [0.72, 6.358, 21.027], [5.202, 0.972, 19.179], [3.045, 6.622, 17.504], [2.58, 4.398, 18.515], [0.719, 2.859, 21.029], [4.115, 0.825, 17.496], [8.764, 6.73, 15.35], [4.607, 0.757, 15.424], [1.052, 8.108, 22.839], [2.197, 9.857, 22.413], [10.108, 4.608, 21.315], [8.177, 5.574, 18.18], [8.741, 8.111, 22.789], [8.741, 1.109, 22.787], [7.906, 8.473, 18.049], [8.771, 8.749, 16.301], [4.859, 1.112, 21.311], [1.239, 10.025, 18.925], [5.97, 9.861, 21.023], [10.466, 1.129, 19.252], [8.692, 6.363, 20.829], [5.344, 4.811, 19.09], [8.579, 3.218, 16.428], [6.374, 5.832, 14.22], [1.152, 2.284, 15.255], [7.118, 2.636, 19.424], [10.398, 7.135, 14.27], [2.022, 7.005, 9.281], [0.733, 8.069, 19.148], [4.406, 8.014, 16.132], [8.439, 10.712, 15.941], [2.511, 10.729, 13.292], [6.456, 10.481, 15.514], [0.597, 9.43, 10.784], [10.453, 10.076, 17.312]]}, "run_times": ["melt and quench of 2 cells with the learned potential PET-MAD, 64 runs (157 atoms): 3,296 to 5,521 s each on 4 vCPUs (AMD EPYC, Intel Xeon).", "r²SCAN relaxation, 126 runs (157 atoms): 100 to 691 s each on 16 vCPUs (AMD EPYC, Intel Xeon).", "HSE06 single point, 4 runs (157 atoms): 333 to 671 s each on 16 vCPUs (AMD EPYC, Intel Xeon)."]}